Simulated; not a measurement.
{"formula": "RbBa4Sb3O", "space_group": "I4/mcm", "property": "spin–orbit splittings at the band edges", "method": {"name": "r²SCAN with spin–orbit coupling", "program": "dft", "known_error": "In our tests on 11 semiconductors with no atom heavier than tellurium, r²SCAN's split-off energies were typically 5% under the measured ones (in Carrier and Wei, arXiv:cond-mat/0403409), while its gaps are usually too narrow, and its spin splittings have had only one test against measurement (Sakano et al., arXiv:1205.3005)."}, "notes": ["The bands, and so the gap, were made self-consistent with spin–orbit coupling, with no atom moved.", "The crystal has an inversion, which with time reversal keeps every level twofold, so no band's spins are split.", "Coordinates of k are in the reciprocal axes of the conventional cell.", "The remaining notes are on the crystal's structure and ground state.", "Without spin–orbit coupling, a narrow gap in r²SCAN+rVV10 of a compound of Sb, Te, Hg or Tl can be too wide as well as too narrow."], "values": {"r²SCAN_gap_without_the_coupling_eV": 1.19, "r²SCAN_gap_with_the_coupling_eV": 1.16, "valence_top_at": "zone-boundary point k = (0.5, 0.5, 0)", "conduction_bottom_at": "near k = (0.31, 0.27, 0)", "valence_spin_splitting_meV": 0, "valence_spin_splitting_coefficient_α_eV_Å": 0, "conduction_spin_splitting_meV": 0, "conduction_spin_splitting_coefficient_α_eV_Å": 0}, "structure": {"cell": {"a": 8.954, "c": 16.461}, "sites": [["Rb", "4c", 0, 0, 0], ["Ba", "16l", 0.1577, 0.6577, 0.1549], ["Sb", "4a", 0, 0, 0.25], ["Sb", "8h", 0.3863, 0.8863, 0], ["O", "4b", 0, 0.5, 0.25]], "relaxed_in": "r²SCAN+rVV10", "starting_structure": "a calculated one from the Materials Project"}, "ground_state": {"method": "r²SCAN+rVV10", "program": "dft", "energy_above_hull_meV_per_atom": 0, "magnetic_order": "none"}, "notes_on_the_results": {"notes": ["Without the coupling, neither edge is a threefold level that lies clear of the other bands, so no split-off energy is given."]}, "run_times": {"this_property": ["r²SCAN single point, 2 runs (18 atoms): 13 s (16 k-points) and 26 s (75 k-points) on 4 vCPUs (AMD EPYC).", "r²SCAN single point with band energies, 3 runs (18 atoms, 16 k-points): from 14 s (bands at 32 k-points) to 19 s (bands at 33 k-points) on 16 vCPUs (AMD EPYC), summing to 49 s.", "r²SCAN+SOC single point with band energies (18 atoms, 16 k-points, with a search for the band edges over many further k-points): 43 s on 16 vCPUs (AMD EPYC).", "Together these used 27 vCPU-minutes."]}}